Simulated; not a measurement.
{"formula": "Zr8C5N3", "space_group": "R-3m", "property": "Raman spectrum", "method": {"name": "harmonic modes at Γ, from force constants by perturbation theory in r²SCAN", "program": "The DFT code, with our own scripts for the modes and their symmetries", "known_error": "In our tests on 8 metals, half of 23 measured Raman lines were met within 2.1%, but three were 13 to 15% off."}, "notes": ["The lines' areas aren't calculated.", "The k-points can move a metal's low modes far: in our tests a denser mesh raised one by half in one metal, and made a large imaginary one real in another."], "caution": "Some of these results are doubtful; see the notes after them.", "values": {"lines_allowed_by_symmetry": 7, "strongest_line_cm-1": null, "strongest_line_percent_of_area": null, "strongest_line_efficiency_1e-9_per_cm_per_sr": null, "total_efficiency_1e-9_per_cm_per_sr": null, "lines": [{"frequency_cm-1": 162, "symmetry": "Eg", "kinetic_energy_and_motion": "Zr 100%"}, {"frequency_cm-1": 165, "symmetry": "Eg", "kinetic_energy_and_motion": "Zr 100%"}, {"frequency_cm-1": 169, "symmetry": "A1g", "kinetic_energy_and_motion": "Zr 100%"}, {"frequency_cm-1": 183, "symmetry": "Eg", "kinetic_energy_and_motion": "Zr 100%"}, {"frequency_cm-1": 320, "symmetry": "A1g", "kinetic_energy_and_motion": "Zr 100%"}, {"frequency_cm-1": 321, "symmetry": "Eg", "kinetic_energy_and_motion": "Zr 100%"}, {"frequency_cm-1": 323, "symmetry": "A1g", "kinetic_energy_and_motion": "Zr 100%"}], "optical_modes_by_where_symmetry_allows_them": {"Raman": "3A1g + 4Eg", "infrared": "8A2u + 11Eu", "neither Raman nor infrared": "3A1u + A2g"}}, "structure": {"cell": {"a": 6.599, "c": 16.167}, "sites": [["Zr", "6c", 0, 0, 0.2489], ["Zr", "18h", 0.1663, 0.8337, 0.0837], ["C", "3a", 0, 0, 0], ["C", "3b", 0, 0, 0.5], ["C", "9d", 0.5, 0, 0.5], ["N", "9e", 0.5, 0, 0]], "relaxed_in": "r²SCAN", "starting_structure": "a guess, made by putting other elements into another crystal's structure, and relaxing or resizing it with learned potentials"}, "ground_state": {"method": "r²SCAN", "program": "dft", "energy_above_hull_meV_per_atom": 6, "magnetic_order": "none"}, "notes_on_the_results": {"notes": ["In r²SCAN the crystal has no gap, so any laser would be in resonance.", "A separate calculation of its harmonic spectrum, by frozen waves, found no imaginary mode at its own wavevectors."]}, "run_times": {"this_property": ["r²SCAN DFPT Γ-point phonons with their ground state (16 atoms, 432 k-points): 45 min on 16 vCPUs (Intel Xeon)."]}}